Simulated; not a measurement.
{"material": "amorphous C₅₇Si₂₄B₁₃H₆ at 2.002 g/cm³", "nominal_atomic_percent": {"B": 13.0, "C": 57.0, "H": 6.0, "Si": 24.0}, "how_its_cells_were_made": "Learned potentials (NEPs) cooled 6 melts of about 105 atoms (starting temperature 3500 to 4000 K) at 7.7 to 35 K/ps, at the stated density. Of several coolings of each, the amorphous one of lowest energy was annealed by the learned potential PET-MAD. The amorphous ones were 4 from NEP89 and 1 from the NEP fitted to PBEsol. VASP, in r²SCAN+rVV10 without spin, then relaxed each glass's atoms at 0 K. Springs hindered gas molecules from forming while it was hot. The density is an input. So fast a quench leaves far more dangling bonds than a real film has, and the composition may really crystallise or unmix.", "remarks": ["Some of these results are doubtful; see the notes after them."], "cell": "Number 4 of 5. One cell's values scatter about the glass's.", "atoms_in_the_cell": {"B": 14, "C": 61, "H": 6, "Si": 26}, "structure": {"method": "A learned potential's quench, last relaxed in r²SCAN+rVV10 by our DFT code.", "cubic_cell_side_angstrom": 11.035, "positions_angstrom": {"B": [[2.12, 9.74, 2.73], [0.7, 8.11, 4.56], [8.0, 2.49, 10.86], [10.26, 7.58, 9.13], [0.84, 3.74, 2.39], [0.66, 9.49, 6.75], [6.31, 6.97, 10.52], [2.2, 2.27, 7.23], [2.84, 9.28, 5.3], [3.45, 6.79, 9.48], [0.38, 7.97, 1.85], [10.29, 5.99, 3.48], [1.71, 4.77, 9.45], [0.39, 0.73, 10.82]], "C": [[10.62, 8.48, 10.41], [8.26, 5.52, 10.34], [7.53, 0.97, 8.04], [5.61, 7.14, 9.26], [0.24, 8.04, 6.19], [6.45, 1.53, 8.76], [1.3, 3.51, 10.23], [8.24, 9.17, 6.76], [10.04, 0.8, 10.36], [9.01, 5.74, 2.57], [8.73, 1.68, 7.77], [4.25, 8.57, 5.32], [9.29, 4.16, 7.3], [7.67, 3.22, 1.08], [4.44, 4.68, 10.26], [2.93, 6.34, 6.48], [9.77, 5.3, 10.51], [9.4, 1.98, 10.59], [0.05, 10.44, 7.96], [10.5, 5.11, 4.76], [1.7, 0.39, 0.03], [0.5, 4.68, 5.5], [8.94, 5.43, 8.12], [7.71, 3.51, 8.94], [1.55, 8.9, 1.47], [4.44, 8.66, 0.07], [0.35, 7.16, 3.25], [10.64, 3.34, 1.78], [3.06, 6.01, 4.99], [2.99, 3.28, 6.31], [3.29, 5.21, 9.33], [1.96, 4.34, 3.05], [8.5, 6.5, 7.18], [8.06, 6.07, 5.91], [4.6, 7.29, 10.55], [5.81, 9.53, 8.48], [2.73, 7.93, 8.63], [6.36, 3.77, 1.1], [5.37, 4.73, 7.35], [5.65, 8.07, 8.1], [1.79, 9.17, 4.16], [7.64, 6.53, 0.01], [10.18, 5.92, 9.13], [7.96, 3.74, 3.99], [4.9, 10.22, 9.23], [2.57, 9.28, 9.38], [8.59, 3.06, 7.96], [3.85, 9.71, 10.17], [6.74, 2.65, 9.6], [3.69, 6.87, 2.37], [4.15, 1.65, 10.76], [3.47, 10.38, 2.25], [7.76, 4.96, 9.09], [0.66, 2.38, 7.32], [6.95, 6.83, 5.39], [6.26, 6.51, 4.27], [2.89, 1.34, 8.33], [10.37, 7.9, 0.71], [2.09, 9.96, 6.41], [0.58, 5.53, 8.5], [6.0, 4.92, 1.78]], "H": [[4.19, 10.78, 2.96], [3.98, 2.88, 6.06], [6.01, 4.28, 6.59], [5.4, 9.07, 0.43], [5.1, 9.26, 5.31], [7.31, 2.88, 4.17]], "Si": [[2.12, 6.19, 3.26], [8.85, 4.5, 5.43], [7.18, 5.36, 3.15], [8.97, 3.77, 2.36], [4.6, 5.78, 0.93], [10.63, 3.58, 10.98], [1.41, 6.99, 7.44], [5.26, 3.13, 10.77], [0.11, 4.11, 7.23], [3.4, 8.52, 1.63], [1.26, 9.44, 10.74], [3.97, 7.83, 7.07], [3.6, 4.81, 7.37], [2.26, 4.31, 4.88], [2.04, 10.69, 8.1], [4.45, 7.0, 4.18], [9.74, 10.13, 9.4], [7.54, 10.19, 8.0], [4.68, 0.98, 9.04], [5.86, 5.27, 8.94], [9.21, 6.55, 0.95], [9.67, 8.07, 7.15], [2.37, 2.03, 10.06], [7.09, 7.79, 6.93], [10.52, 1.12, 7.52], [3.46, 0.11, 0.51]]}}, "density": {"method": "It's an input.", "g_per_cm3": 2.0}, "pressure": {"method": "The static pressure at that density, in r²SCAN+rVV10 by our DFT code.", "known_error": "It was within 1.5 GPa of VASP's in 19 films. It depends on the quench, and isn't a prediction of a deposited film's stress.", "gpa": -2.4}, "thermal_conductivity": {"method": "Calculated by the harmonic theory of Allen and Feldman, in r²SCAN+rVV10 without spin, by our plane-wave PAW DFT code. That relaxed the cell's atoms again at its volume, to 0.003 eV/Å, and found its force constants by perturbation theory, at 500 eV and the k-point (¼, ¼, ¼). They were interpolated to 4×4×4 wavevectors. The long-ranged forces of the Born charges are left out in this cell, where the filled and empty levels at that k-point, which may be a defect's, lie within 0.5 eV, and the levels there are smeared by 0.05 eV. A mode's diffusivity sums its couplings to the others by the heat flux, and we gave that sum's delta function a Gaussian's standard deviation of 1.9 meV, which is four spacings of the lower half of the modes. The modes have Bose–Einstein statistics, and the structure is frozen at every temperature. Anharmonicity, the long free paths of sound waves, any electrons' heat and a film's interfaces are left out.", "known_error": "It failed its check, and can read far too low. For 17 films of silicon nitride, silicon and carbon at room temperature, it gave a median 0.7 of the measured value, and 0.4 to 1.0 for eight in ten. It told them apart no better than one constant does. Hydrogenated silicon came out at a third of the measured value, and a bulk diamond-like carbon at under a tenth. Three carbon films read 0.8 to 1.5 at room temperature, and 0.4 to 0.9 at 100 K.", "cautions": ["Some of these results are doubtful; see the notes after them."], "at_300_k_w_per_m_k": 0.858, "along_x_y_and_z_at_300_k_w_per_m_k": [0.958, 0.726, 0.891], "by_temperature_w_per_m_k": {"100 K": 0.339, "150 K": 0.532, "200 K": 0.678, "250 K": 0.783, "300 K": 0.858, "400 K": 0.953, "500 K": 1.01, "600 K": 1.04}, "notes_on_the_results": {"cautions": ["In this cell, halving or doubling the Gaussian changes the value at 100 K by 14%."]}}, "notes_on_the_results": {"remarks": ["1 of the 6 melts ended with crystallites or stacked layers, and is left out.", "The cells that count have small voids, as 2% of their volume lies over 2.5 Å from any atom."]}, "run_times": ["r²SCAN+rVV10 relaxation, perturbation theory and Allen–Feldman sums in our DFT code (107 atoms): 531 s on 16 vCPUs (AMD EPYC)."]}